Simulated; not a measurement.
{"material": "amorphous SiO₂/largely crystalline HfO₂ with an oxide layer of W, at 10.9×10¹⁴ cations/cm²", "family": "thinner and thicker dipole layers between amorphous silica and largely crystalline hafnia", "design": {"dopant": "W", "codopant": null, "share": 50, "cations": 12}, "added_cations_1e14_per_cm2": {"W": 10.88}, "method": "Learned potentials made this structure. NEP89 quenched the two films, and PET-MAD relaxed them, and then, with every mass set to 25 u, melted the middle of the stack at 5000 K, held it at 3200 K for 4.5 ps, cooled it to 1400 K in 9 ps and then to 100 K, and relaxed it. r²SCAN at 500 eV (PAW, Γ point, dipole correction) then relaxed it for up to 12 steps, towards 0.12 eV/Å. Atoms tagged 0 stayed where the potentials put them, and those tagged 2 moved as one body. The undoped stacks' and crystalline oxides' values were calculated beforehand in the DFT code, with the same PAW files. A threshold shift is the vacuum step of a blank, which is the same stack with a layer of HfO₂, less this stack's. Each film's order is measured by the strongest Bragg peak of its outermost 12 cations, which is 1 in a perfect crystal. With only that many atoms, even a glass has a sizeable peak by chance. They are mostly atoms that are held during the melt, so either film can be less ordered nearer the layer. A cell counts only if a chain of bonds to oxygen joins the silica to the hafnia. By our own rule, a bond is within 1.25 times the sum of two covalent radii, or 3.1 Å for Ag, Cd, Hg, Tl, Pb, Bi and Po. This test wasn't applied to the blank's cells, or to those of the check against measurements. The blank's layer has as many cations as this one. What HSE06 adds to the blank is taken from a blank with eight.", "check_against_measurements": "At this dose the method failed its check. With La, Al and Y, mean shifts from the blank were 0.37 V off, where predicting no shift gives 0.29, though the three came out in the measured order. From the stack with no layer, which wasn't the check's zero, they were 0.20 V off. The measured values were interpolated or scaled from other doses, and the other elements and quantities are unchecked at this one. No measured shift was compared for W.", "limits": "There is no silicon channel, gate metal or fixed charge, and the layer was put at the interface by hand. The potentials have no explicit long-range electrostatics. PET-MAD's energies favour large dipoles more than r²SCAN's do, so it probably exaggerates differences between layers. The slab's free faces can set its gap. The melt's height is fixed by an assumed volume for each oxide, which the added thickness mostly repeats.", "zero_of_the_shifts": "The blank only adds HfO₂ to HfO₂, which should shift nothing, yet its vacuum step lies 0.41 ± 0.05 V from that of the stack with no layer, for an unknown cause. So the zero of these shifts is unsure by about that much, and those from the blank were mostly more negative than the measured ones. This layer's mean shift is negative from the blank and positive from the stack with no layer, so the calculation doesn't show which way it moves a threshold.", "threshold_shift_of_all_cells_V": {"mean": -0.392, "standard_error": 0.086, "cells": 108, "mean_from_the_stack_with_no_layer": 0.01}, "r2SCAN": {"vacuum_step_hafnia_less_silica_eV": -0.852, "slab_gap_eV": 2.144, "highest_filled_state_shares": {"Si": 0.0, "O": 0.95, "Hf": 0.05, "W": 0.0}, "lowest_empty_state_shares": {"Si": 0.0, "O": 0.4, "Hf": 0.01, "W": 0.59}, "threshold_shift_V": -0.761, "largest_force_left_eV_per_angstrom": 0.066, "dopants": {"W": {"effective_coordination_number": 4.37, "oxygen_bond_angstrom": 1.827, "share_of_its_oxygens_on_Si": 0.05, "share_of_its_oxygens_on_Hf": 0.42}}, "strongest_Bragg_peak_of_the_outermost": {"Hf": 1.0, "Si": 0.7}, "fewest_bonds_to_cut_to_part_the_films": 2, "Si_O_Si_bridges": 47, "oxygens_on_one_Si": 2, "O_O_bonds": 0}, "structure_from_the_learned_potentials": {"cell_angstrom": [10.5, 10.5, 33.0], "elements": "Si O Si O O Si Si O Si O O O O Si O Si O O O O Si O Si O O Si Si Si O O O O Si O O Si O O O Si O O O Si O Si O O O O O O O Si Si O O O O O O O Si Si Si O Si O O Si O O Hf Hf Hf Hf Hf O O O Hf Hf O Hf Hf O O O O O O Hf O O O O O O Hf Hf O Hf O O O O O O Hf O O O Hf O Hf O Hf Hf O O O O O Hf O Hf O O O O O Hf Hf O Hf Hf O O O O O O O O O W O W O W O O O W O O O W O W O O O O O O W O W W O O O O O O O O O O O W O O O O O W O W O O", "tags": "111100101001000000000101111000010101001010100010101100110001111111110011222122222111221121121212111112121112121222121121221212121221122121112122111111111111111111111111111111111111111111111111", "positions_angstrom": [[7.096, 4.769, 9.147], [5.168, 2.533, 11.95], [2.14, 0.358, 11.684], [7.184, 1.714, 16.034], [0.617, 8.298, 5.804], [5.634, 7.336, 8.484], [5.522, 4.078, 11.571], [6.863, 6.361, 8.934], [10.397, 9.095, 11.953], [8.092, 10.269, 7.88], [0.619, 5.64, 5.939], [4.856, 7.801, 9.808], [3.835, 1.949, 5.313], [0.667, 4.243, 6.769], [4.625, 6.351, 7.658], [8.202, 0.136, 6.285], [4.425, 3.103, 7.555], [7.179, 9.641, 5.473], [0.771, 4.534, 8.368], [8.822, 2.155, 8.514], [4.677, 1.736, 8.393], [5.769, 4.234, 9.959], [8.435, 2.931, 7.147], [2.416, 8.684, 9.713], [6.926, 4.386, 12.312], [3.131, 5.971, 12.632], [3.953, 1.685, 11.357], [1.352, 7.004, 6.399], [7.817, 1.752, 6.162], [5.42, 7.312, 5.312], [9.778, 3.491, 6.447], [10.369, 8.984, 10.319], [3.579, 0.453, 5.956], [8.73, 2.417, 11.884], [2.006, 3.444, 6.337], [3.344, 7.509, 10.29], [9.753, 10.49, 5.805], [1.272, 7.04, 8.033], [7.052, 0.639, 13.036], [5.799, 8.831, 5.878], [3.782, 0.055, 11.58], [2.869, 7.014, 5.851], [2.459, 1.945, 12.058], [7.788, 0.97, 8.928], [6.238, 1.427, 8.717], [0.658, 9.84, 6.301], [8.335, 4.424, 10.139], [2.009, 0.063, 5.746], [0.208, 6.142, 10.353], [0.725, 9.852, 7.91], [7.87, 0.455, 10.441], [1.313, 9.738, 12.489], [3.978, 0.544, 7.534], [3.627, 3.347, 6.159], [0.133, 6.074, 11.977], [1.445, 0.486, 10.203], [5.976, 8.555, 7.471], [4.214, 4.76, 5.56], [7.401, 4.099, 7.67], [1.578, 5.557, 12.513], [10.245, 7.579, 12.514], [3.904, 1.965, 9.775], [8.411, 4.023, 11.734], [1.248, 5.88, 9.163], [8.286, 0.86, 11.943], [4.258, 4.951, 12.065], [1.1, 9.595, 9.444], [9.529, 4.979, 12.386], [4.566, 9.791, 5.395], [4.319, 6.324, 6.055], [9.32, 10.212, 12.426], [2.746, 6.046, 9.8], [6.872, 4.383, 26.156], [9.459, 2.63, 27.255], [4.209, 9.632, 27.248], [2.729, 4.225, 22.062], [9.461, 9.629, 27.252], [8.312, 0.883, 27.68], [5.463, 6.13, 25.672], [2.741, 6.132, 25.867], [1.625, 4.383, 26.159], [5.511, 6.211, 23.5], [1.336, 4.437, 24.013], [0.543, 2.528, 23.432], [9.458, 6.128, 27.254], [5.503, 4.385, 27.631], [10.156, 6.589, 21.435], [9.14, 2.732, 23.405], [0.253, 7.884, 27.621], [6.839, 7.881, 23.8], [6.542, 4.282, 24.058], [1.626, 7.883, 26.151], [5.494, 7.9, 18.737], [8.311, 4.383, 27.683], [5.836, 2.511, 19.363], [0.252, 4.378, 27.629], [3.124, 2.711, 23.279], [1.194, 9.155, 21.731], [2.861, 8.184, 22.156], [5.399, 9.505, 23.561], [6.043, 0.9, 24.06], [6.874, 7.877, 26.153], [4.609, 4.671, 22.591], [2.738, 2.634, 25.871], [3.5, 3.559, 20.193], [9.562, 1.268, 17.216], [8.664, 4.12, 20.647], [0.214, 2.625, 25.673], [5.125, 2.663, 23.539], [7.993, 6.128, 25.861], [6.915, 5.955, 21.921], [5.46, 2.64, 25.672], [6.876, 0.882, 26.153], [2.738, 9.633, 25.86], [0.254, 9.63, 23.363], [5.502, 0.884, 27.62], [9.127, 9.669, 17.167], [8.444, 7.382, 22.328], [8.312, 7.875, 27.68], [9.042, 5.547, 23.346], [7.988, 2.634, 25.866], [3.062, 7.886, 27.678], [4.497, 1.484, 21.576], [4.209, 2.634, 27.257], [1.59, 8.005, 23.971], [1.623, 0.882, 26.153], [3.131, 3.476, 15.252], [3.062, 0.881, 27.679], [2.185, 6.165, 22.169], [0.211, 9.634, 25.667], [5.503, 7.883, 27.624], [10.303, 4.955, 20.247], [8.013, 4.028, 22.533], [3.062, 4.386, 27.688], [4.21, 6.133, 27.257], [0.474, 6.27, 23.48], [5.461, 9.628, 25.664], [4.945, 7.418, 21.419], [7.971, 4.195, 16.991], [4.226, 7.666, 23.791], [0.218, 6.128, 25.674], [6.394, 10.106, 21.77], [0.252, 0.877, 27.627], [7.985, 9.63, 25.871], [1.765, 6.805, 17.766], [9.589, 0.165, 20.586], [7.621, 7.751, 20.324], [6.106, 6.886, 20.158], [8.366, 10.074, 15.212], [6.809, 0.385, 14.86], [5.73, 9.654, 15.563], [8.722, 3.285, 14.457], [3.981, 5.846, 19.323], [10.258, 6.951, 17.029], [5.212, 10.486, 19.432], [10.48, 0.983, 22.0], [6.313, 5.149, 19.46], [4.847, 3.994, 19.103], [7.099, 9.872, 17.731], [3.3, 7.336, 18.428], [2.452, 0.692, 14.875], [9.646, 7.947, 23.8], [8.097, 1.064, 20.305], [6.618, 2.55, 21.982], [2.273, 1.774, 17.339], [3.34, 7.409, 11.912], [5.312, 9.858, 17.754], [3.413, 6.05, 14.242], [8.75, 2.936, 16.133], [6.02, 1.109, 20.867], [5.014, 1.498, 14.655], [0.944, 3.726, 18.926], [4.39, 3.864, 17.397], [0.353, 8.735, 16.812], [3.754, 9.87, 22.668], [0.809, 3.698, 21.61], [5.741, 4.77, 15.068], [10.482, 6.035, 15.609], [8.59, 7.677, 16.944], [3.72, 8.898, 17.413], [9.045, 9.429, 21.879], [3.549, 1.709, 15.663], [0.367, 1.18, 19.437], [2.893, 8.136, 19.944], [4.611, 0.907, 17.098], [9.96, 5.925, 18.519], [1.264, 0.78, 24.111], [4.176, 5.077, 15.612], [0.082, 3.303, 16.522], [0.69, 2.253, 17.975], [4.256, 6.396, 16.806], [9.571, 9.508, 19.17]]}, "structure_after_r2SCAN": {"cell_angstrom": [10.5, 10.5, 33.0], "elements": "Si O Si O O Si Si O Si O O O O Si O Si O O O O Si O Si O O Si Si Si O O O O Si O O Si O O O Si O O O Si O Si O O O O O O O Si Si O O O O O O O Si Si Si O Si O O Si O O Hf Hf Hf Hf Hf O O O Hf Hf O Hf Hf O O O O O O Hf O O O O O O Hf Hf O Hf O O O O O O Hf O O O Hf O Hf O Hf Hf O O O O O Hf O Hf O O O O O Hf Hf O Hf Hf O O O O O O O O O W O W O W O O O W O O O W O W O O O O O O W O W W O O O O O O O O O O O W O O O O O W O W O O", "tags": "111100101001000000000101111000010101001010100010101100110001111111110011222122222111221121121212111112121112121222121121221212121221122121112122111111111111111111111111111111111111111111111111", "positions_angstrom": [[7.1, 4.772, 9.151], [5.156, 2.596, 11.976], [2.15, 0.411, 11.673], [7.349, 2.094, 16.099], [0.617, 8.298, 5.804], [5.634, 7.336, 8.484], [5.542, 4.135, 11.606], [6.863, 6.361, 8.934], [10.416, 9.136, 11.964], [8.092, 10.269, 7.88], [0.619, 5.64, 5.939], [4.863, 7.815, 9.804], [3.835, 1.949, 5.313], [0.667, 4.243, 6.769], [4.625, 6.351, 7.658], [8.202, 0.136, 6.285], [4.425, 3.103, 7.555], [7.179, 9.641, 5.473], [0.771, 4.534, 8.368], [8.822, 2.155, 8.514], [4.677, 1.736, 8.393], [5.777, 4.265, 9.989], [8.435, 2.931, 7.147], [2.426, 8.694, 9.688], [6.965, 4.408, 12.329], [3.176, 6.064, 12.691], [3.955, 1.744, 11.364], [1.352, 7.004, 6.399], [7.817, 1.752, 6.162], [5.42, 7.312, 5.312], [9.778, 3.491, 6.447], [10.386, 9.02, 10.332], [3.579, 0.453, 5.956], [8.799, 2.473, 11.949], [2.006, 3.444, 6.337], [3.348, 7.518, 10.272], [9.753, 10.49, 5.805], [1.272, 7.04, 8.033], [7.132, 0.784, 13.126], [5.799, 8.831, 5.878], [3.792, 0.115, 11.595], [2.869, 7.014, 5.851], [2.45, 2.0, 12.032], [7.788, 0.97, 8.928], [6.238, 1.427, 8.717], [0.658, 9.84, 6.301], [8.345, 4.427, 10.136], [2.009, 0.063, 5.746], [0.27, 6.168, 10.373], [0.725, 9.852, 7.91], [7.872, 0.538, 10.474], [1.319, 9.81, 12.496], [3.978, 0.544, 7.534], [3.627, 3.347, 6.159], [0.192, 6.117, 11.996], [1.467, 0.506, 10.186], [5.976, 8.555, 7.471], [4.214, 4.76, 5.56], [7.401, 4.099, 7.67], [1.628, 5.61, 12.573], [10.296, 7.62, 12.522], [3.923, 1.993, 9.778], [8.45, 4.066, 11.737], [1.272, 5.877, 9.159], [8.316, 0.922, 11.978], [4.312, 5.039, 12.136], [1.112, 9.612, 9.441], [9.568, 5.032, 12.364], [4.566, 9.791, 5.395], [4.319, 6.324, 6.055], [9.321, 10.237, 12.431], [2.778, 6.046, 9.782], [7.021, 4.858, 26.328], [9.608, 3.105, 27.427], [4.358, 10.107, 27.42], [2.919, 4.707, 22.194], [9.61, 10.105, 27.424], [8.461, 1.358, 27.852], [5.612, 6.606, 25.844], [2.89, 6.607, 26.039], [1.774, 4.858, 26.331], [5.698, 6.672, 23.698], [1.493, 4.92, 24.186], [0.728, 3.012, 23.592], [9.607, 6.604, 27.426], [5.652, 4.861, 27.803], [10.3, 7.07, 21.593], [9.32, 3.226, 23.549], [0.402, 8.36, 27.793], [6.993, 8.36, 23.959], [6.718, 4.745, 24.224], [1.774, 8.358, 26.323], [5.686, 8.364, 18.802], [8.46, 4.858, 27.855], [6.005, 2.951, 19.484], [0.401, 4.853, 27.801], [3.28, 3.195, 23.423], [1.345, 9.636, 21.87], [3.01, 8.647, 22.261], [5.538, 9.974, 23.724], [6.172, 1.378, 24.216], [7.023, 8.353, 26.325], [4.773, 5.163, 22.779], [2.887, 3.11, 26.043], [3.736, 4.093, 20.334], [9.726, 1.745, 17.34], [8.872, 4.593, 20.802], [0.363, 3.1, 25.845], [5.283, 3.148, 23.725], [8.142, 6.604, 26.033], [7.051, 6.451, 22.055], [5.608, 3.116, 25.844], [7.024, 1.358, 26.325], [2.887, 10.109, 26.032], [0.428, 10.095, 23.532], [5.65, 1.359, 27.792], [9.334, 10.16, 17.322], [8.598, 7.876, 22.478], [8.461, 8.351, 27.852], [9.181, 6.045, 23.501], [8.137, 3.11, 26.038], [3.211, 8.362, 27.85], [4.639, 1.966, 21.688], [4.358, 3.109, 27.429], [1.748, 8.483, 24.115], [1.772, 1.358, 26.325], [3.343, 3.821, 15.354], [3.211, 1.356, 27.851], [2.327, 6.634, 22.297], [0.36, 10.109, 25.839], [5.652, 8.358, 27.796], [10.498, 5.442, 20.409], [8.188, 4.508, 22.679], [3.21, 4.861, 27.86], [4.359, 6.608, 27.429], [0.621, 6.739, 23.647], [5.61, 10.104, 25.836], [5.085, 7.938, 21.463], [7.96, 4.589, 17.114], [4.384, 8.103, 23.883], [0.367, 6.603, 25.846], [6.541, 10.595, 21.953], [0.401, 1.353, 27.799], [8.134, 10.105, 26.043], [1.925, 7.246, 17.849], [9.767, 0.636, 20.76], [7.763, 8.249, 20.459], [6.266, 7.353, 20.274], [8.551, 10.469, 15.344], [6.963, 0.714, 14.985], [5.929, 10.005, 15.781], [8.882, 3.716, 14.609], [4.236, 6.34, 19.363], [10.407, 7.424, 17.184], [5.394, 10.928, 19.607], [10.665, 1.482, 22.136], [6.527, 5.584, 19.631], [5.068, 4.465, 19.21], [7.301, 10.378, 17.907], [3.466, 7.808, 18.484], [2.61, 1.034, 15.046], [9.8, 8.422, 23.958], [8.258, 1.515, 20.482], [6.776, 3.026, 22.157], [2.4, 2.249, 17.444], [3.336, 7.464, 11.891], [5.525, 10.282, 17.946], [3.486, 6.283, 14.278], [8.851, 3.384, 16.284], [6.186, 1.598, 21.038], [5.169, 1.805, 14.772], [1.186, 4.222, 19.092], [4.591, 4.343, 17.491], [0.524, 9.204, 16.934], [3.906, 10.325, 22.805], [0.995, 4.19, 21.774], [5.908, 5.228, 15.117], [10.529, 6.537, 15.734], [8.749, 8.18, 17.183], [3.874, 9.374, 17.527], [9.207, 9.911, 22.043], [3.72, 2.058, 15.805], [0.511, 1.704, 19.58], [3.026, 8.56, 20.02], [4.772, 1.316, 17.257], [10.129, 6.37, 18.658], [1.418, 1.252, 24.275], [4.347, 5.462, 15.704], [0.144, 3.856, 16.765], [0.851, 2.766, 18.132], [4.378, 6.859, 16.814], [9.781, 10.0, 19.329]]}, "notes_on_the_results": {"note": "This is one small cell. Its step scatters from cell to cell by 0.6 to 1.2 V, depending on the layer, so only the mean of many is a prediction. A state's shares are as the DFT code divides it among the atoms, and another division would give other shares. In 25 of the 108 cells in the mean, cutting 3 bonds or fewer would part the two films. The other 83 have a mean shift of −0.36 ± 0.10 V."}, "run_times": ["melt and quench of 2 cells with the learned potential PET-MAD, 64 runs (192 atoms): 2,823 to 6,207 s each on 4 vCPUs (AMD EPYC, Intel Xeon).", "r²SCAN relaxation, 128 runs (192 atoms): 179 to 1,510 s each on 16 vCPUs (AMD EPYC, Intel Xeon).", "HSE06 single point, 4 runs (192 atoms): 663 to 1,367 s each on 16 vCPUs (AMD EPYC, Intel Xeon)."]}